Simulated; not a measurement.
{"formula": "Cu2SiSe3", "space_group": "Cc", "property": "second-order optical susceptibility", "method": {"name": "r²SCAN perturbation theory to third order, for the electrons at low frequency with the ions held", "program": "The DFT code, with our own scripts for the figures over directions", "known_error": "The error of these figures isn't known, since our tests against measurement counted no such run."}, "notes": ["The response has local fields but no excitons, and keeps r²SCAN's own gap, which is about 0.7 eV on its k-mesh, though a mesh can miss the band edges.", "The remaining notes are on the crystal's structure and ground state.", "r²SCAN puts Cu's and Ag's filled d levels too high, so such a compound's gap is typically 0.6 to 1.1 eV too narrow, and can close."], "caution": "Some of these results are doubtful; see the notes after them.", "values": {"powder_d_pm_per_V": null, "largest_d_with_pump_and_harmonic_polarised_alike_pm_per_V": null}, "structure": {"cell": {"a": 6.676, "b": 11.729, "c": 6.681, "beta": 108.48}, "sites": [["Cu", "4a", 0, 0.0869, 0], ["Cu", "4a", 0.0093, 0.2549, 0.5022], ["Si", "4a", 0.0264, 0.4152, 0.0232], ["Se", "4a", 0.383, 0.4153, 0.1219], ["Se", "4a", 0.3877, 0.0786, 0.1438], ["Se", "4a", 0.388, 0.2417, 0.6259]], "relaxed_in": "r²SCAN", "starting_structure": "a calculated one from the Materials Project"}, "ground_state": {"method": "r²SCAN", "program": "dft", "energy_above_hull_meV_per_atom": 19, "magnetic_order": "none"}, "notes_on_the_results": {"notes": ["This run failed a check, so its figures are only in these notes, as calculated, and aren't given as values. In r²SCAN the least direct gap is only 0.68 eV, which is too small for us to rely on a response of third order. The program's own bound on the numerical error of its third-order response, in r²SCAN, stayed over a quarter of the largest entry on the meshes that were tried.", "d = χ⁽²⁾/2 in pm/V, with x along a, y along b and z normal to both: d₃₂ = +112, d₁₂ = −102, d₃₁ = +61.9, d₁₁ = +52.8, d₁₃ = −20.0, d₃₃ = +16.3, and symmetry gives the rest.", "Kurtz and Perry's root mean square over orientations, as for a powder, is 112 pm/V. With the pump and its harmonic polarised alike, d reaches 191 pm/V, at θ = 62° from z and φ = 119° from x.", "The electrons' refractive index at low frequency is 3.107 for light polarised at θ = 76° from z and φ = 0° from x; 3.180 along b; 3.333 at θ = 14° from z and φ = 180° from x (x lies along a, and z is normal to a and b). Miller's ratio, the powder's d over the cube of the mean susceptibility of 9.29, is 0.140 pm/V.", "The k-points, the basis and the real-space grids leave an error of up to about 66% of the largest entry of χ⁽²⁾. That is the program's own bound, whose part from the k-points was 2 to 25 times the true error in our tests. Where copper's 3d shell is filled, it lies too high in r²SCAN, which tends to make the gap far too narrow, so the electrons' response may be several times too large."]}, "run_times": {"this_property": ["r²SCAN DFPT Raman tensors and χ⁽²⁾ with their ground state, 2 runs (12 atoms, 10×10×10 k-mesh for the field's response in a reduced basis): 78 min (4×4×4 k-mesh) and 1.9 h (5×5×5 k-mesh) on 32 vCPUs."]}}